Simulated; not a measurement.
{"reaction": "CH3 → CH2 + H", "what": "Loss of H from methyl radical as a radical, in the gas", "about": "Each species is calculated as one uncharged molecule in vacuum, in its lowest form found, whatever its form in a real solid, liquid or vapour. Molecules are chosen to fill series, and some have never been made.", "series": ["Loss of H from MH3 as a radical, in the gas", "Loss of X from CX3 as a radical, in the gas", "Loss of H from CHₙ as a radical, in the gas"], "method": {"program": "The DFT code, in Gaussian basis sets, with all electrons and scalar relativity (X2C).", "structures": "Shapes, conformers and spins were searched with the learned potential OrbMol-v2. The lowest few of each spin were then relaxed in PBE0-D3(BJ), which also gave the harmonic vibrations. That used x2c-TZVPPall on C and H, and the energies' basis on other atoms.", "energies": "Single points on those structures, each with a search for lower electronic states, in x2c-TZVPPall (quadruple zeta from K on) with added diffuse functions, and with no counterpoise correction. Open shells are unrestricted, and so is a singlet where that lowers it. Each species has the spin that is lowest in ωB97M-V, which is the main method. ωB97M(2) is a double hybrid.", "CCSD(T)": "On restricted Hartree–Fock orbitals, in x2c-TZVPPall, plus MP2's change on going to x2c-QZVPPall with added diffuse functions. Hf to Hg instead have cc-pwCVTZ-PP and cc-pwCVQZ-PP, with core potentials. The valence is correlated, with any shells just under it, and the rest is frozen. It isn't extrapolated to a complete basis.", "thermal_terms": "An ideal gas at 1 bar, of rigid rotors with PBE0-D3(BJ)'s unscaled harmonic vibrations. The entropy of modes under about 100 cm⁻¹ is damped by Grimme's formula. Only one conformer counts, so entropies and free energies of floppy molecules are rough. All the methods share these terms, and the spin–orbit shift.", "charges_and_bond_orders": "Intrinsic charges and spin populations come from the DFT code's own form of intrinsic atomic orbitals, and bond orders are Wiberg–Mayer indices in similar orbitals.", "spin_orbit_coupling": "Only degenerate radicals' first-order lowering is counted, from their PBE0 orbitals, or for a free atom from the DFT code's built-in PBE atom."}, "check_against_measurements": "On 36 measured main-group bond enthalpies (nearly all to H, halogens or alkyls, and none of them to Ga or In), ωB97M-V is off by a mean of 10 kJ/mol (3.1%), and passes the marks that were set beforehand. Its changes between like molecules are 18% off, and 40 of the 40 clear ones have the right sign. The other methods' mean errors are PBE0-D3(BJ) 4.7% on 39, r²SCAN-D4 5.4% on 39, ωB97M(2) 3.3%, CCSD(T) 3.3% on 38. Cases that the two ωB97M functionals were probably fitted to don't count for those.", "check_of_the_search": "Of 139 random reactions that were searched again, with 2.5 times the effort and other random starts, 0 of 263 species and 2 of 32 saddles came out over 4 kJ/mol lower. The largest fall in a barrier was 41 kJ/mol (13%). The reaction enthalpies moved by a mean of 0.1 kJ/mol (0.04%). That leaves out 1 whose repeat hadn't ended.", "products_less_reactants": {"enthalpy_at_298_K_kJ_per_mol": {"ωB97M-V": 462.4, "PBE0-D3(BJ)": 453.9, "r²SCAN-D4": 453.6, "ωB97M(2)": 459.3, "CCSD(T)": 460.4}, "agreement": "The 5 values agree on its sign. They span 9 kJ/mol, or 2% of ωB97M-V's.", "its_parts_kJ_per_mol": {"ωB97M-V electronic energy": 489.5, "spin–orbit shift": 0.0, "PBE0-D3(BJ) zero-point energy": -32.8, "heating to 298 K": 5.7}, "PBE0-D3(BJ)_entropy_at_298_K_J_per_mol_K": 115, "ωB97M-V_Gibbs_energy_at_1_bar_kJ_per_mol": {"298 K": 428, "500 K": 404, "700 K": 379}, "D3(BJ)_dispersion's_part_of_PBE0's_value_kJ_per_mol": 0.7}, "the_broken_bond_in_PBE0-D3(BJ)": {"ligand": "H", "distances_Å": {"C–H": 1.079}, "bond_order": 0.96, "relaxed_force_constant_N_per_m": 578, "ligand's_intrinsic_charge_e": 0.2, "ligand's_Bader_charge_e": 0.04, "electronic_energy_to_part_the_unrelaxed_fragments_kJ_per_mol": 489, "their_relaxation_afterwards_kJ_per_mol": {"the rest": -8, "the ligand": 0}}, "ceilings_on_the_rate": {"method": "A rough ceiling, as no path was searched: the equilibrium constant, times the rate at which the two products would rejoin if every collision of hard spheres 5 Å across did so, and at most kT/h. A barrier to rejoining, a change of spin or the need to line up makes the real rate lower, perhaps by powers of ten. It's the forward rate alone, in the high-pressure limit, so a small molecule at a reactor's pressure can be far slower, and a surface far faster. The rates aren't checked against measurements, and an error of 10 kJ/mol changes one 8-fold at 300 °C. The methods share their entropies, whose error can be tenfold too, and isn't in the spread.", "200 °C": {"log10_of_the_rate_per_s": {"ωB97M-V": -34.4, "PBE0-D3(BJ)": -33.4, "r²SCAN-D4": -33.4, "ωB97M(2)": -34.0, "CCSD(T)": -34.1}, "spread_across_methods_in_powers_of_ten": 1.0, "in_ωB97M-V": {"set_by": "the products' parting", "ΔH_kJ_per_mol": 465, "log10_of_the_prefactor_of_exp(−ΔH/RT)_per_s": 17.0}}, "300 °C": {"log10_of_the_rate_per_s": {"ωB97M-V": -25.4, "PBE0-D3(BJ)": -24.7, "r²SCAN-D4": -24.6, "ωB97M(2)": -25.1, "CCSD(T)": -25.2}, "spread_across_methods_in_powers_of_ten": 0.8, "in_ωB97M-V": {"set_by": "the products' parting", "ΔH_kJ_per_mol": 466, "log10_of_the_prefactor_of_exp(−ΔH/RT)_per_s": 17.1}}, "400 °C": {"log10_of_the_rate_per_s": {"ωB97M-V": -19.1, "PBE0-D3(BJ)": -18.5, "r²SCAN-D4": -18.5, "ωB97M(2)": -18.9, "CCSD(T)": -19.0}, "spread_across_methods_in_powers_of_ten": 0.7, "in_ωB97M-V": {"set_by": "the products' parting", "ΔH_kJ_per_mol": 467, "log10_of_the_prefactor_of_exp(−ΔH/RT)_per_s": 17.1}}}, "species": [{"species": "CH3", "name": "methyl radical", "formula": "CH3", "spin": "doublet", "⟨S²⟩_in_ωB97M-V": 0.753, "starts_relaxed": {"by the learned potential": 16, "by DFT, until clearly higher": 3}, "in_PBE0-D3(BJ)": {"bonds_to_the_centre": [{"ligand": "H", "count": 3, "distances_Å": {"C–H": 1.079}, "bond_order": 0.96, "relaxed_force_constant_N_per_m": 578, "ligand's_intrinsic_charge_e": 0.2}], "angles_degrees": {"H–C–H": [120]}, "centre's_charge_e": {"intrinsic": -0.59, "Bader": -0.12}, "centre's_intrinsic_spin_population": 1.09, "dipole_moment_D": 0.0, "highest_filled_level_eV": -6.82, "orbital_gap_eV": 5.2, "zero_point_energy_kJ_per_mol": 78.2, "entropy_at_298_K_J_per_mol_K": 195, "strongest_harmonic_infrared_bands_[cm⁻¹,km/mol]": [[525, 82], [1400, 7], [3311, 7]], "atoms_Å": "C 0.000 0.000 0.000; H 0.547 -0.641 -0.674; H -0.046 1.063 -0.183; H -0.502 -0.422 0.857"}}, {"species": "CH2", "name": "methylene", "formula": "CH2", "spin": "triplet", "⟨S²⟩_in_ωB97M-V": 2.005, "spins_tried": ["singlet", "triplet"], "electronic_energies_of_other_low_spins_over_this_one_kJ_per_mol": {"broken-symmetry singlet (a mixture of spins, with ⟨S²⟩ = 0.60 in ωB97M-V)": {"ωB97M-V": 35.9, "PBE0-D3(BJ)": 34.4, "r²SCAN-D4": 33.6, "ωB97M(2)": 41.3}}, "starts_relaxed": {"by the learned potential": 18, "by DFT, until clearly higher": 6}, "in_PBE0-D3(BJ)": {"bonds_to_the_centre": [{"ligand": "H", "count": 2, "distances_Å": {"C–H": 1.078}, "bond_order": 0.95, "relaxed_force_constant_N_per_m": 582, "ligand's_intrinsic_charge_e": 0.21}], "angles_degrees": {"H–C–H": [135]}, "centre's_charge_e": {"intrinsic": -0.41, "Bader": -0.19}, "centre's_intrinsic_spin_population": 2.08, "dipole_moment_D": 0.6, "highest_filled_level_eV": -7.19, "orbital_gap_eV": 5.27, "zero_point_energy_kJ_per_mol": 45.4, "entropy_at_298_K_J_per_mol_K": 195, "strongest_harmonic_infrared_bands_[cm⁻¹,km/mol]": [[1053, 11], [3150, 1]], "atoms_Å": "C 0.000 0.000 0.000; H -1.027 -0.121 0.306; H 0.665 -0.535 -0.659"}}, {"species": "H", "name": "hydrogen atom", "formula": "H", "smiles": "[H]", "spin": "doublet", "⟨S²⟩_in_ωB97M-V": 0.75}], "run_times": ["search over shapes, conformers and spins, with the learned potential OrbMol-v2, 2 runs (3 to 4 atoms): 8 s each on 4 vCPUs (AMD EPYC).", "PBE0-D3(BJ) relaxations and vibrations, in the DFT code, 3 runs (1 to 4 atoms): 4 to 15 s each on 4 vCPUs (AMD EPYC, Intel Xeon).", "single points in four functionals, with PBE0's charges and bond orders, in the DFT code, 4 runs (1 to 4 atoms): 7 to 14 s each on 4 vCPUs (AMD EPYC, Intel Xeon).", "CCSD(T) in a triple-zeta basis, and MP2 in a quadruple-zeta one, in the DFT code, 3 runs (1 to 4 atoms): 2 to 4 s each on 4 vCPUs (AMD EPYC).", "PBE0-D3(BJ) single points of the two unrelaxed fragments, in the DFT code (3 atoms): 6 s on 4 vCPUs (AMD EPYC)."]}